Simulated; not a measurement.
{"formula": "TiGeVO6", "space_group": "P4_2nm", "property": "electronic permittivity and Born charges", "method": {"name": "HSE06 perturbation theory, with the ions held, on the structure from r²SCAN+U (U = 1.4 eV on Ti and 1 eV on V), in its magnetic order", "program": "dft", "known_error": "In our tests of HSE06 on 15 magnetic insulators, beside four in which it gave no value or didn't finish, the electronic permittivity was typically 6% from the measured one, and no crystal's mean error was much over 10%, except in two compounds of Eu, whose values were 20 and 51% too high."}, "notes": ["The indices and the reflectance, at normal incidence, hold well below the gap and above the vibrations, and the polarisability is by Clausius and Mossotti's relation. A single permittivity is a mean over directions, and the single index and the reflectance follow from the mean electronic permittivity. The principal indices are listed lowest first, and the birefringence is their spread.", "Tensors have x along a and y in the plane of a and b, and a Born tensor is that of the atom at its site's listed position, with a row for each direction of the field. An element's sites are numbered in the structure's order.", "The structure's stability wasn't tested in HSE06.", "The remaining notes are on the crystal's structure and ground state.", "r²SCAN+U can choose the wrong magnetic order, or give one to a crystal that really has none.", "A U can give moments to a compound with one d electron that really has none, as it does the metal SrVO₃, and VO₂, whose ions really pair."], "values": {"electronic_permittivity": 5.71, "refractive_index": 2.39, "principal_refractive_indices": [2.346, 2.346, 2.475], "birefringence": 0.129, "reflectance_below_the_gap": 0.168, "electronic_polarisability_Å3_per_formula_unit": 13.0, "electronic_permittivity_tensor": [[5.5, 0, 0], [0, 5.5, 0], [0, 0, 6.13]], "born_charges_e": [{"site": "Ti", "mean": 6.17, "tensor": [[5.93, -0.64, 0], [-0.64, 5.93, 0], [0, 0, 6.65]]}, {"site": "Ge", "mean": 4.89, "tensor": [[4.87, -0.52, 0], [-0.52, 4.87, 0], [0, 0, 4.92]]}, {"site": "V", "mean": 5.84, "tensor": [[5.7, -1.53, 0], [-1.53, 5.7, 0], [0, 0, 6.13]]}, {"site": "O1", "mean": -2.75, "tensor": [[-2.77, -1.37, 0.48], [-1.37, -2.77, 0.48], [0.6, 0.6, -2.72]]}, {"site": "O2", "mean": -2.98, "tensor": [[-3.11, -1.78, -0.24], [-1.78, -3.11, -0.24], [-0.25, -0.25, -2.73]]}, {"site": "O3", "mean": -2.71, "tensor": [[-2.37, -0.97, 0.11], [-0.97, -2.37, 0.11], [-0.01, -0.01, -3.4]]}]}, "structure": {"cell": {"a": 4.486, "c": 8.824}, "sites": [["Ti", "2a", 0, 0, 0], ["Ge", "2a", 0, 0, 0.3387], ["V", "2a", 0, 0, 0.6708], ["O", "4c", 0.1911, 0.1911, 0.5029], ["O", "4c", 0.1986, 0.1986, 0.1783], ["O", "4c", 0.2018, 0.2018, 0.8404]], "relaxed_in": "r²SCAN+U (U = 1.4 eV on Ti and 1 eV on V)", "starting_structure": "a calculated one from the Alexandria database"}, "ground_state": {"method": "r²SCAN+U", "program": "dft", "energy_above_hull_meV_per_atom": 16, "magnetic_order": "antiferromagnetic"}, "run_times": {"this_property": ["HSE06 single point (18 atoms, 32 k-points, spin-polarised): 1.9 min on 16 vCPUs (AMD EPYC).", "HSE06 DFPT permittivity and Born charges with their ground state (18 atoms, 32 k-points, further k-points of its own for the field's response, spin-polarised): 4.2 min on 32 vCPUs (AMD EPYC).", "Together these used 2.8 vCPU-hours."]}}